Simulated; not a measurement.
{"formula": "Ti4Ni2O", "space_group": "Fd-3m", "property": "magnetic moments under pressure", "method": {"name": "r²SCAN, from cells of slightly less and more volume with the shape and atoms relaxed, at 0 K", "program": "dft", "known_error": "In our tests of r²SCAN on three strongly magnetic metals, the net moment's fall with pressure was within 12% of the measured one in two of them, but three times too small in YFe₂, and in 29 crystals whose d ln m/d ln V was 1 or more, another meta-GGA found no magnetic order in half, and typically differed by a factor of two in the rest."}, "notes": ["The remaining notes are on the crystal's structure and ground state.", "r²SCAN can give a metal moments that are too large, or that the real one lacks, and can choose the wrong order."], "caution": "Some of these results are doubtful; see the notes after them.", "values": {"log_moment_slope_with_log_volume": null, "hydrostatic_bulk_modulus_GPa": 171}, "structure": {"origin_choice": 2, "cell": {"a": 11.284}, "sites": [["Ti", "16c", 0, 0, 0], ["Ti", "48f", 0.4416, 0.125, 0.125], ["Ni", "32e", 0.207, 0.207, 0.207], ["O", "16d", 0.5, 0.5, 0.5]], "relaxed_in": "r²SCAN", "starting_structure": "a measured one from the Crystallography Open Database"}, "ground_state": {"method": "r²SCAN", "program": "dft", "energy_above_hull_meV_per_atom": 0, "magnetic_order": "ferromagnetic"}, "notes_on_the_results": {"notes": ["With 2% less and more volume (steps of 0.02 in ln V), and the shape and atoms relaxed, in the same magnetic order, the pressure changes by +3.39 and −3.43 GPa, which is a bulk modulus of 171 GPa.", "The integral of the spin density's size, which is 0.50 μB per atom, changes by −15.91% when squeezed and by +2.70% when stretched. Those make no single slope, as where the spin state changes. The squeezed side alone gives a d ln m/d ln V of 7.95 and the stretched side 1.35, and neither counts as a result."]}, "run_times": {"this_property": ["r²SCAN relaxation in a fixed cell, 3 runs (28 atoms, 7×7×7 k-mesh, spin-polarised): from 68 s (3 steps) to 3.0 min (5 steps) on 16 vCPUs (AMD EPYC), summing to 5.3 min."]}}